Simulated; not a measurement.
{"conductor": "CuAl2 (θ phase)", "grain_boundary": "asymmetric 69° boundary (-7 -1 -4)/(-1 -2 3)", "series": ["Asymmetric high-angle grain boundaries in CuAl2 (θ phase)"], "method_of_the_energies": "Plane-wave PAW DFT in our DFT code, at 0 K, without vibrations or spin–orbit coupling. The periodic cell has 288 atoms, and two boundaries about 17 Å apart, which an inversion makes alike. r²SCAN relaxed its atoms (to 0.015 eV/Å, on a coarser mesh, and without the program's test for saddles) and its third vector. The energies are single points on a mesh of 76 k-points in the whole zone, in 2 layers along the normal, with a Gaussian smearing of 0.15 eV extrapolated to none, and with the search for lower electronic states on. Those in PBEsol and RPBE are on r²SCAN's structures, scaled evenly to each method's own bulk volume. The plane waves fade out smoothly around 450 eV in r²SCAN, 450 eV in PBEsol and 450 eV in RPBE. The boundary's energy is the excess over the perfect crystal, strained as each grain is, on the same k-points in the plane, so that much of their error cancels.", "method_of_the_resistance": "Landauer transmission at zero bias between two semi-infinite perfect crystals, from plane-wave PAW DFT in our DFT code, in r²SCAN, PBEsol and LAK (the meta-GGA of Lebeda, Aschebrock and Kümmel), all on one structure. The junction's potential comes from a slab of 407 atoms, with about 15 Å or more of each crystal, k-points that span 38 Å or more, a Gaussian smearing of 0.1 eV and no search for lower electronic states. Each crystal's potential comes from a bulk run of its own. The plane waves fade out smoothly around 450 eV in r²SCAN, 360 eV in PBEsol and 570 eV in LAK. The conductance per area, G, is averaged over the electrons' energies at 300 K, with the atoms at rest, and is summed over 42 inequivalent k-points in r²SCAN, on a fixed mesh of 10×8. With G₁ and G₂ the perfect crystals' ballistic conductances, the specific resistance is 1/G − (1/G₁ + 1/G₂)/2, a formula that takes the arriving electrons' directions to be randomised. 1 fΩ m² is 10⁻¹⁵ Ω m². The junction is one boundary of the periodic cell, cut midway to the next on each side, and not relaxed again. The program's second, refined self-consistent run was left out.", "structure_found_by": "Learned potentials only proposed the structures. 4 independent searches, and one more from their best, made 12,006 trials on the learned NEP89 and PET-MAD-XS, many with annealing, that varied the grains' slide and the boundary's number of atoms, and exchanged unlike atoms, at the crystal's own composition. The learned PET-MAD ranked the best, and another learned potential annealed the lowest again. r²SCAN relaxed 22 candidates, and this is the lowest that ended soundly, as the relaxation's mesh ranked them. No larger repeat was tried, and the search kept the boundary to a layer about 10 Å thick.", "tests": "These tests began from our usual meshes, which have a single layer of k-points along the normal. We tested one randomly drawn high-angle boundary in each of nine conductors, in r²SCAN. Grains about 1.7 times as thick changed the energy by at most 3%. Outside MoSi2, they changed the resistance by 4% in Cu and by under 2% in the rest. In six, 18 Å of each crystal in place of 11, and a finer sum over k-points, each changed the resistance by under 1%. MoSi2's changed by 7% with a longer slab and by 2% with a finer sum. Searches twice as long, from other seeds, changed the energy by at most 1.9% for eight boundaries in elemental metals and eight in compounds, but two of their resistances by 5 and 9%. For one boundary each in CoAl, RhAl, IrAl, NiSi and NiSi2, 22 Å of each crystal in place of 15 changed the resistance by at most 0.4%, though a crystal's potential had strayed by up to 0.5 eV. On 15 ordered grain boundaries in 11 conductors, 25 Å of each crystal in the slab changed the resistance by at most 0.5%. As a second code, SIESTA with TBtrans repeated 21 of our smaller general boundaries and faults in PBEsol, on the same structures and by the same formula. Of those, 9 had guests, and all were drawn at random. Our DFT code's whole resistance differed from SIESTA's by a median 0.9%, and by at most 19%.", "lab_check": "We found no usable measurement of the resistance of a boundary or fault in such a compound. On elemental metals' clean boundaries this method missed its lab check, as in earlier studies, since real polycrystals resisted up to several times as much. These energies haven't been compared with measurements.", "geometry": {"chosen": "At random, from the boundaries with unlike planes on the two sides that fit a small periodic cell, are turned by over 15° and lie over 10° from a symmetric one. It stands for a general boundary, but isn't a draw from a real film's.", "lower grain": {"plane": "(-7 -1 -4)", "along_x": "[1 -3 -1]"}, "upper grain": {"plane": "(-1 -2 3)", "along_x": "[-1 -1 -1]"}, "disorientation_deg": 69, "that_smallest_equivalent_rotation's_axis_from_the_boundary's_normal_deg": 90, "largest_strain_of_either_grain_in_the_plane_percent": 0.7, "r²SCAN_lattice_constants_A": [6.001, 6.001, 4.8]}, "doubts": ["Some of these results are doubtful; see the notes after them."], "energy_J_m2": {"r²SCAN": 0.43, "PBEsol": 0.46, "RPBE": 0.38}, "resistance": {"r²SCAN": {"specific_resistance_fOhm_m2": 0.847, "conductance_per_fOhm_m2": 0.5323, "perfect_crystal's_ballistic_conductance_per_fOhm_m2": {"lower grain": 0.946, "upper grain": 0.993}, "percent_of_channels_reflected": {"lower grain": 43.7, "upper grain": 46.4}, "percent_that_must_reflect_for_want_of_a_channel_at_the_same_wavevector_of_this_cell": {"lower grain": 4.0, "upper grain": 8.0}, "change_in_the_resistance_on_every_other_k_point_percent": 0.4}, "PBEsol": {"specific_resistance_fOhm_m2": 0.779, "conductance_per_fOhm_m2": 0.5642, "perfect_crystal's_ballistic_conductance_per_fOhm_m2": {"lower grain": 0.985, "upper grain": 1.03}, "percent_of_channels_reflected": {"lower grain": 42.7, "upper grain": 45.1}, "percent_that_must_reflect_for_want_of_a_channel_at_the_same_wavevector_of_this_cell": {"lower grain": 4.0, "upper grain": 8.0}, "change_in_the_resistance_on_every_other_k_point_percent": -0.9}, "LAK": {"specific_resistance_fOhm_m2": 0.878, "conductance_per_fOhm_m2": 0.5178, "perfect_crystal's_ballistic_conductance_per_fOhm_m2": {"lower grain": 0.928, "upper grain": 0.973}, "percent_of_channels_reflected": {"lower grain": 44.2, "upper grain": 46.8}, "percent_that_must_reflect_for_want_of_a_channel_at_the_same_wavevector_of_this_cell": {"lower grain": 4.0, "upper grain": 9.0}, "change_in_the_resistance_on_every_other_k_point_percent": 0.5}}, "its_range_across_methods_as_percent_of_their_mean": 11.9, "resistivity_that_one_such_boundary_across_a_line_every_10_nm_would_add_uOhm_cm": {"r²SCAN": 8.47, "PBEsol": 7.79, "LAK": 8.78}, "resistance_over_that_of_a_wall_that_scatters_every_electron_at_random": {"r²SCAN": 0.82, "PBEsol": 0.78, "LAK": 0.83}, "copper_by_the_same_methods": {"of": "the mean of six asymmetric high-angle grain boundaries", "specific_resistance_fOhm_m2": {"r²SCAN": 0.185, "PBEsol": 0.184, "LAK": 0.19}, "this_one's_over_that": {"r²SCAN": 4.6, "PBEsol": 4.2, "LAK": 4.6}}, "another_form_of_this_boundary": {"about": "In r²SCAN, the highest form on which one of the searches ended, as the relaxation's mesh ranked them.", "energy_J_m2": 0.46, "specific_resistance_fOhm_m2": 0.811}, "the_boundary": {"about": "In r²SCAN, against the perfect crystal with as many atoms. An atom is disturbed if its dozen or so nearest neighbours lie, as a root mean square, over 0.24 Å from their places on either side, where one of the wrong element counts as missing.", "repeat's_area_A2": 125.3, "excess_volume_A3_per_A2": 0.01, "disturbed_atoms_per_nm2": 47.9, "thickness_of_their_layer_A": 7.6, "change_in_pairs_within_2.96_A_per_nm2": {"Al–Al": 24.7, "Al–Cu": -1.6, "Cu–Cu": -0.8}, "shortest_distances_A": {"Al–Al": {"here": 2.61, "in_the_bulk": 2.7}, "Al–Cu": {"here": 2.36, "in_the_bulk": 2.56}, "Cu–Cu": {"here": 2.36, "in_the_bulk": 2.4}}, "roomiest_hole's_distance_to_its_atoms_A": {"here": 2.07, "in_the_bulk": 1.85}}, "structure": {"repeat_in_the_plane_A": [[9.7691, 0.0, 0.0], [1.2537, 12.8229, 0.0]], "lower_crystal": {"fills_the_heights_below_A": -0.079, "vectors_A": [[-9.7691, 0.0, 0.0], [-1.2537, -12.8229, 0.0], [-4.2729, 2.2671, 0.6909]], "atoms_A": [["Cu", 1.54, 7.741, 1.382], ["Cu", 0.937, 9.616, 0.0], ["Al", -1.489, 4.816, 0.849], ["Al", 2.743, 8.007, -0.849], ["Al", 1.591, 5.408, 0.314], ["Al", -0.337, 7.415, -0.314]]}, "atoms_between_A": [["Cu", 0.944, 9.613, -0.029], ["Cu", 0.31, 3.21, 0.029], ["Al", 2.779, 2.544, 0.189], ["Al", 1.586, 5.4, 0.335], ["Al", 5.161, 9.676, 0.35], ["Al", 3.961, 12.55, 0.526], ["Cu", 6.432, 11.879, 0.68], ["Cu", 5.81, 5.47, 0.702], ["Al", 8.274, 4.819, 0.854], ["Al", 7.095, 7.661, 0.974], ["Al", 10.664, 11.941, 1.044], ["Al", 8.204, 1.988, 1.239], ["Cu", 1.533, 7.723, 1.368], ["Cu", 0.895, 1.334, 1.42], ["Al", 4.003, 7.076, 1.532], ["Al", 2.819, 9.955, 1.654], ["Al", 5.142, 1.39, 1.762], ["Al", 3.948, 4.248, 1.936], ["Cu", 7.04, 9.988, 2.031], ["Cu", 6.412, 3.594, 2.108], ["Al", 9.495, 9.329, 2.177], ["Al", 8.314, 12.203, 2.349], ["Al", 0.867, 3.654, 2.474], ["Al", 9.437, 6.487, 2.603], ["Cu", 2.766, 12.286, 2.759], ["Cu", 2.143, 5.846, 2.788], ["Al", 5.235, 11.607, 2.894], ["Al", 2.803, 1.646, 3.097], ["Al", 6.381, 5.908, 3.143], ["Al", 5.16, 8.781, 3.257], ["Cu", 7.644, 8.097, 3.416], ["Cu", 7.014, 1.715, 3.474], ["Al", 9.482, 1.072, 3.665], ["Al", 2.131, 8.212, 3.756], ["Al", 8.282, 3.901, 3.83], ["Al", 10.628, 11.043, 3.897], ["Cu", 3.36, 10.391, 4.097], ["Cu", 2.766, 3.94, 4.161], ["Al", 5.219, 3.316, 4.346], ["Al", 7.595, 10.442, 4.447], ["Al", 4.038, 6.159, 4.491], ["Al", 5.091, 0.476, 4.639], ["Cu", 8.834, 12.632, 4.784], ["Cu", 8.255, 6.219, 4.876], ["Al", 0.858, 5.408, 4.916], ["Al", 9.538, 8.448, 5.073], ["Al", 3.307, 12.723, 5.208], ["Al", 0.878, 2.703, 5.515], ["Al", 6.373, 7.687, 5.517], ["Cu", 3.992, 8.482, 5.518], ["Cu", 3.354, 2.055, 5.603], ["Al", 5.251, 10.66, 5.747], ["Al", 7.541, 2.151, 5.941], ["Al", 6.451, 4.955, 6.118], ["Cu", 9.442, 10.717, 6.164], ["Al", 2.119, 10.329, 6.236], ["Cu", 8.855, 4.305, 6.334], ["Al", 1.961, 7.29, 6.355], ["Al", 9.355, 0.16, 6.472], ["Al", 3.372, 4.389, 6.546], ["Al", 7.466, 12.111, 6.84], ["Cu", 3.871, 0.033, 6.933], ["Al", 7.859, 9.248, 7.256], ["Al", 9.103, 6.707, 7.282], ["Al", 5.195, 2.391, 7.284], ["Al", 4.422, 6.698, 7.362], ["Cu", 5.553, 8.848, 7.582], ["Cu", 10.302, 8.939, 7.737], ["Cu", 2.82, 12.279, 7.772], ["Cu", 9.432, 2.399, 7.821], ["Cu", 3.187, 8.87, 7.864], ["Al", 0.968, 4.649, 7.877], ["Al", 2.26, 1.887, 7.879], ["Cu", 7.16, 1.07, 8.279], ["Cu", 5.488, 4.734, 8.354], ["Al", 4.731, 10.913, 8.645], ["Al", 6.821, 7.067, 8.732], ["Al", 7.95, 4.448, 8.789], ["Al", 9.069, 10.984, 8.868], ["Al", 1.811, 7.283, 9.066], ["Al", 4.758, 0.405, 9.204], ["Al", 3.227, 4.535, 9.233], ["Al", 9.495, 0.3, 9.254], ["Al", 1.963, 10.41, 9.267], ["Cu", 6.819, 9.605, 9.547], ["Al", 5.8, 2.866, 10.057], ["Cu", 8.272, 2.303, 10.08], ["Cu", 3.36, 2.237, 10.092], ["Al", 0.922, 2.875, 10.129], ["Al", 4.442, 8.52, 10.154], ["Al", 9.323, 8.496, 10.177], ["Al", 2.192, 0.002, 10.345], ["Al", 7.01, 0.09, 10.577], ["Cu", 8.185, 6.311, 10.631], ["Al", 5.605, 5.596, 10.719], ["Al", 0.784, 5.475, 10.723], ["Cu", 3.251, 6.415, 10.823], ["Al", 5.79, 11.187, 11.298], ["Cu", 8.274, 10.534, 11.304], ["Cu", 3.332, 10.519, 11.332], ["Al", 10.647, 11.265, 11.573], ["Al", 6.846, 8.306, 11.686], ["Al", 1.918, 8.373, 11.748], ["Al", 8.251, 4.096, 11.784], ["Al", 3.329, 4.058, 11.908], ["Al", 4.553, 1.078, 11.986], ["Al", 9.423, 1.119, 12.005], ["Cu", 2.106, 1.845, 12.133], ["Cu", 7.004, 1.942, 12.152], ["Cu", 6.977, 6.053, 12.765], ["Cu", 2.063, 6.048, 12.856], ["Al", 9.393, 6.799, 12.898], ["Al", 4.509, 6.847, 12.97], ["Al", 5.707, 3.878, 13.11], ["Al", 0.805, 3.85, 13.142], ["Al", 3.415, 12.34, 13.144], ["Al", 8.298, 12.354, 13.214], ["Al", 4.574, 9.497, 13.29], ["Al", 9.453, 9.453, 13.313], ["Cu", 7.019, 10.198, 13.401], ["Cu", 2.139, 10.184, 13.487], ["Cu", 0.893, 1.535, 14.158], ["Cu", 5.784, 1.546, 14.16], ["Al", 3.339, 2.299, 14.3], ["Al", 8.226, 2.314, 14.326], ["Al", 5.761, 12.166, 14.449], ["Al", 10.651, 12.155, 14.472], ["Al", 7.09, 7.894, 14.519], ["Al", 2.187, 7.891, 14.587], ["Al", 8.233, 4.988, 14.729], ["Al", 3.347, 4.969, 14.758], ["Cu", 5.801, 5.708, 14.844], ["Cu", 0.893, 5.705, 14.883], ["Cu", 5.84, 9.861, 15.498], ["Cu", 10.692, 9.855, 15.547], ["Al", 3.388, 10.605, 15.64], ["Al", 8.259, 10.599, 15.645], ["Al", 4.566, 7.688, 15.837], ["Al", 9.415, 7.679, 15.873], ["Al", 5.862, 3.401, 15.918], ["Al", 0.974, 3.382, 15.933], ["Al", 2.157, 0.43, 16.073], ["Al", 7.033, 0.433, 16.099], ["Cu", 4.597, 1.2, 16.196], ["Cu", 9.476, 1.178, 16.204]], "upper_crystal": {"fills_the_heights_above_A": 16.561, "vectors_A": [[-4.8846, 0.0, 0.0], [-1.2537, -12.8229, 0.0], [-1.2072, -4.4982, 1.3761]], "atoms_A": [["Cu", 5.799, 5.697, 14.841], ["Cu", 4.615, 5.363, 16.905], ["Al", 3.352, 4.055, 11.777], ["Al", 4.545, 7.676, 15.841], ["Al", 4.541, 6.785, 12.9], ["Al", 3.356, 4.947, 14.719]]}}, "notes_on_the_results": {"doubts": ["Fewer than two of the independent searches ended on a form that r²SCAN puts within 0.03 J/m² of this one, so a lower one may well exist."]}, "run_times": ["r²SCAN relaxation of the bulk, in our DFT code (6 atoms): 52 s on 16 vCPUs (AMD EPYC).", "r²SCAN relaxation of the two strained crystals, in our DFT code (6 atoms): 30 s on one H100.", "search for the boundary's low forms, on the learned potentials NEP89, PET-MAD-XS and PET-MAD, 5 runs: 6,485 to 6,524 s each on 32 vCPUs (AMD EPYC, Intel Xeon).", "anneals by molecular dynamics, and relaxations with a learned potential, and not DFT, 3 runs (258 to 288 atoms): 579 to 684 s each on one shared H100.", "r²SCAN relaxation of a form of the boundary, in our DFT code, 22 runs (258 to 288 atoms): 376 to 1,473 s each on 32 vCPUs (AMD EPYC, Intel Xeon).", "r²SCAN single points of the grains' perfect crystals, in our DFT code (6 atoms): 43 s on 16 vCPUs (Intel Xeon).", "r²SCAN single point of the bicrystal, in our DFT code, 2 runs (270 to 288 atoms): 90 to 243 s each on one H100.", "r²SCAN single points of the grains' perfect crystals, in our DFT code (6 atoms): 17 s on one H100.", "PBEsol relaxation of the bulk, in our DFT code (6 atoms): 36 s on 16 vCPUs (AMD EPYC).", "PBEsol single point of the bicrystal, in our DFT code (288 atoms): 59 s on one H100.", "PBEsol single points of the grains' perfect crystals, in our DFT code (6 atoms): 13 s on one H100.", "RPBE relaxation of the bulk, in our DFT code (6 atoms): 35 s on 16 vCPUs (AMD EPYC).", "RPBE single point of the bicrystal, in our DFT code (288 atoms): 60 s on one H100.", "RPBE single points of the grains' perfect crystals, in our DFT code (6 atoms): 15 s on one H100.", "r²SCAN transmission in our DFT code, 2 runs (403 to 407 atoms): 195 to 199 s each on one H100.", "PBEsol transmission in our DFT code (407 atoms): 129 s on one H100.", "LAK transmission in our DFT code (407 atoms): 232 s on one H100."]}